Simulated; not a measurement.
{"formula": "La12Ir6In", "space_group": "Im-3", "property": "optical response and colour of a metal", "method": {"name": "r²SCAN", "program": "dft", "known_error": "In our tests on 21 metals, its reflectance near 633 nm missed the measured one by 4 percentage points in the median, but by 19 to 28 in copper, TiN and AuAl₂, and in an earlier test by 38 in VN."}, "notes": ["The spectrum is that of independent particles, without local fields or spin–orbit coupling. The free electrons' damping isn't calculated, but taken as 0.1 eV. The transitions between bands are smeared by 0.1 eV, and their lifetimes, which would smooth peaks and dips, are left out.", "A reflectance is a flat surface's at normal incidence, and the colour is that of its mirror reflection in daylight. They and ε are means over polarisations. The film is free-standing and has that mean ε, and the sunlight is AM1.5G. The sphere is far smaller than the wavelength, and a value for a range is a mean over photon energy.", "r²SCAN misplaces the f levels of La, so the transitions from or to them are unreliable.", "The lowest plasmon is taken as the first energy at which ε₁ rises through zero with an ε₂ under 2, or under 5 if that zero is sharp. The strongest peak of energy loss can lie far higher. Over 8 eV ε₁ often grazes zero, so the plasmon can be many eV wide, and another zero could have counted. Its energy hasn't been tested against measurement."], "structure": {"cell": {"a": 10.447}, "sites": [["La", "24g", 0, 0.187, 0.3115], ["Ir", "12e", 0.131, 0, 0.5], ["In", "2a", 0, 0, 0]], "relaxed_in": "r²SCAN", "starting_structure": "a guess, made by putting other elements into a known structure and scaling its cell"}, "values": {"unscreened_plasma_energy_of_free_electrons_eV": 1.88, "lowest_plasmon_eV": 11.26, "interband_onset_eV": null, "reflectance_percent": {"450 nm": 48, "550 nm": 52, "633 nm": 56, "650 nm": 58}, "permittivity_at_633_nm": {"ε1": -3.8, "ε2": 18}, "interband_ε2": {"0.5 eV": 60, "0.75 eV": 54, "1 eV": 44, "1.25 eV": 35, "1.5 eV": 27, "2 eV": 17, "3 eV": 12, "5 eV": 7.6}, "plasmonic_quality_−ε1/ε2_at_633_nm": 0.21, "colour_CIELAB": {"L*": 78, "a*": 2, "b*": 5, "C*": 5}, "sunlight_absorbed_by_an_opaque_piece_percent": 42, "daylight_through_a_10_nm_film_percent": 28, "absorption_of_a_small_sphere_in_water_um2_per_um3": {"400 to 700 nm": 18, "700 to 1350 nm": 4.7}, "mean_interband_ε2_from_800_to_2500_nm": 43}, "ground_state": {"method": "r²SCAN", "program": "dft", "energy_above_hull_meV_per_atom": 63, "magnetic_order": "none"}, "notes_on_the_results": {"notes": ["The mean ε₁ first rises through zero at 0.34 eV, but with an ε₂ of 88 that is too damped to count as a plasmon. The lowest zero that is sharp, or has little loss, is the plasmon at 11.26 eV.", "The mean ε₂ of the transitions between bands is already over 1 at 0.3 eV, the lowest energy that is looked at, so no onset is given. A clear window, in which it stays under 1 just above the plasmon, is looked for only where the plasmon lies under 5 eV.", "The absorption of a small sphere of it in water has no strong, clear peak between 0.5 and 5 eV, but rises to 71 μm² per μm³ by 5 eV. The sphere's plasmon needs ε₁ near −3.5 and a small ε₂."]}, "run_times": {"this_property": ["r²SCAN single point with independent-particle optics (19 atoms, 5×5×5 k-mesh, 452 bands, k·p interpolation between the k-points): 9.0 min on 4 vCPUs (Intel Xeon)."]}}